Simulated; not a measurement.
{"formula": "Y2CuAu3Si4", "space_group": "P-4m2", "property": "relaxed structure and formation energy", "method": {"name": "r²SCAN", "program": "our DFT code", "known_error": "On alloys and other crystals with few anions or none in our tests, it missed measured formation enthalpies by 0.05 eV per atom and volumes by 1.5% on average. Its competing phases and elements may have used any of our builds. Put on one zero, their energies agreed within 0.13 meV per atom in nine of ten, but about one magnetic run in fifty ended in another state."}, "notes": ["A learned potential took the relaxation's first steps, and DFT finished it. No distortion of lower symmetry was looked for, except any that an order of spins or orbitals brings, so the crystal may be unstable against one.", "The values with spin–orbit coupling rest on a further run, with no atom moved. All the others leave it out. In our tests on six compounds, our DFT code and VASP differed by 0.01 eV per atom on average in the coupling's effect on the formation energy.", "The hull is built from a list of measured and predicted phases of these elements, in the same method. Most of those were relaxed by a learned potential and then loosely by DFT, which in a few left the potential's cell as it was.", "In our tests the cohesive energies of 22 transition metals missed by 0.4 eV per atom on average, and a compound carries its elements' errors in proportion.", "The states at the Fermi level are averaged over about 0.1 eV.", "A label such as Au1 counts that element's sites, in the structure's order.", "The formation energy is relative to hcp Y (ferromagnetic in r²SCAN, unlike the real metal; the moments lower that metal by about 40 meV per Y atom), fcc Cu, fcc Au and diamond Si.", "Our list of phases has no other structure of this formula, so none was compared."], "values": {"formation_energy_eV_per_atom": -0.557, "energy_above_hull_meV_per_atom": 58, "cohesive_energy_eV_per_atom": 4.66, "band_gap_eV": 0.0, "states_at_fermi_level_per_eV_per_atom": 0.25, "unenhanced_sommerfeld_coefficient_mJ_per_K2_per_mol_of_atoms": 0.58, "density_g_per_cm3": 8.77, "volume_Å3_per_atom": 17.88, "magnetic_order": "none", "formation_energy_with_spin_orbit_eV_per_atom": -0.587, "band_gap_with_spin_orbit_eV": 0.0, "states_at_fermi_level_with_spin_orbit_per_eV_per_atom": 0.25, "dimensions_of_bonding": 3, "is_polar": false, "nearest_neighbours_Å": {"Au–Si": 2.43, "Cu–Si": 2.48, "Y–Si": 3.07}, "neighbours": {"Y": "8 Si (4 at 3.07 and 4 at 3.54 Å), 6 Au (4 at 3.19 and 2 at 3.22 Å) and 2 Cu at 3.22 Å [1 more Si at 3.90 Å]", "Cu": "4 Si at 2.48 Å, 4 Au at 2.88 Å and 4 Y at 3.22 Å", "Au1": "4 Si at 2.48 Å, 4 Cu at 2.88 Å and 4 Y at 3.22 Å", "Au2": "5 Si (1 at 2.43 and 4 at 2.55 Å) and 4 Y at 3.19 Å", "Si1 and Si2": "4 Au at 2.55 Å, 4 Si at 2.88 Å and 4 Y at 3.54 Å [distorted cuboctahedron]", "Si3": "3 Au (1 at 2.43 and 2 at 2.48 Å), 2 Cu at 2.48 Å and 4 Y at 3.07 Å"}, "lowest_mixture_of_other_formulas": [{"formula": "YCuAuSi2", "space_group": "I-4m2", "share_of_atoms": 0.5, "formation_energy_eV_per_atom": -0.625, "structure_is_from": "Alexandria"}, {"formula": "Y2Au6Si3", "space_group": "P-62m", "share_of_atoms": 0.22, "formation_energy_eV_per_atom": -0.58, "structure_is_from": "Alexandria"}, {"formula": "Y3Au4Si4", "space_group": "Immm", "share_of_atoms": 0.22, "formation_energy_eV_per_atom": -0.793, "structure_is_from": "OQMD"}, {"formula": "Si", "share_of_atoms": 0.06}], "energy_above_that_mixture_meV_per_atom": 58}, "structure": {"cell": {"a": 4.073, "c": 10.774}, "sites": [["Y", "2g", 0, 0.5, 0.2311], ["Cu", "1a", 0, 0, 0], ["Au", "1b", 0.5, 0.5, 0], ["Au", "2g", 0, 0.5, 0.6427], ["Si", "1c", 0.5, 0.5, 0.5], ["Si", "1d", 0, 0, 0.5], ["Si", "2g", 0, 0.5, 0.8687]], "relaxed_in": "r²SCAN", "before_relaxation": {"source": "a calculated one from the Alexandria database", "space_group": "P-4m2", "cell": {"a": 4.094, "c": 10.911}, "sites": [["Y", "2g", 0, 0.5, 0.229], ["Cu", "1a", 0, 0, 0], ["Au", "1b", 0.5, 0.5, 0], ["Au", "2g", 0, 0.5, 0.644], ["Si", "1c", 0.5, 0.5, 0.5], ["Si", "1d", 0, 0, 0.5], ["Si", "2g", 0, 0.5, 0.8687]]}}, "notes_on_the_results": {"notes": ["No lower state came from starting with parallel or opposed spins."]}, "run_times": {"relaxation_and_ground_state": ["The learned potential PET-MAD, first guess at the structure, which DFT may not use (10 atoms): 18 s on 4 vCPUs (AMD EPYC).", "Our DFT code, r²SCAN single point, 9 runs (10 atoms): from 10 s (196 k-points, light settings) to 22 s (486 k-points) on 4 vCPUs (AMD EPYC), summing to 2.5 min.", "Our DFT code, r²SCAN single point, 3 runs (20 atoms, spin-polarised, light settings): from 12 s (98 k-points) to 24 s (128 k-points) on 16 vCPUs (AMD EPYC), summing to 56 s.", "Our DFT code, r²SCAN relaxation (10 atoms, 256 k-points, 7 steps): 16 s on 16 vCPUs (AMD EPYC).", "Our DFT code, r²SCAN single point with band energies (10 atoms, 256 k-points, bands at 126 k-points): 11 s on 16 vCPUs (AMD EPYC).", "Our DFT code, r²SCAN single point with density of states (10 atoms, 147 k-points, 1,176-point k-mesh for the density of states): 20 s on 4 vCPUs (AMD EPYC).", "Our DFT code, r²SCAN+SOC single point with density of states (10 atoms, 147 k-points, 1,176-point k-mesh for the density of states): 34 s on 16 vCPUs (AMD EPYC).", "Together these used 44 vCPU-minutes."]}}